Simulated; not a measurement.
{"formula": "IrV2Se6", "space_group": "P-1", "property": "Mössbauer parameters", "of": {"nucleus": "193Ir"}, "method": {"name": "r²SCAN+rVV10", "program": "dft", "known_error": "These runs use the DFT code's usual PAW data, as the ground state did."}, "notes": ["The hyperfine field rests on the calculated magnetic order, leaves out its orbital and dipolar parts, which can be as large, and isn't given as a value. It has hardly been tested at this nucleus, and may be several times off.", "Spin–orbit coupling is left out, which can move the gradients at and beside Ir. In our tests it moved some heavy elements' by next to nothing, and Bi's in Bi₂Se₃ by over half.", "The gradients are those of the magnetic state, whose order, uneven filling of the orbitals or slight distortion can give a site a gradient or an asymmetry that the structure's symmetry forbids.", "Where the asymmetry is near 1, the signs and Vzz's axis say little.", "The remaining notes are on the crystal's structure and ground state.", "Without a U, r²SCAN+rVV10 can turn an insulating sulfide or selenide with moments into a metal, as r²SCAN did GaV₄S₈ in our tests, though most such metals had no gap in HSE06 either.", "r²SCAN+rVV10 can give a metal moments that are too large, or that the real one lacks, and can choose the wrong order."], "values": {"sites": {"Ir": {"isomer_shift_mm_per_s": -0.46, "quadrupole_splitting_mm_per_s": 1.31, "Vzz_1e21_V_per_m2": 7.61, "asymmetry": 0.85, "Vzz_axis": "at 30° to its shortest bond (to Se)", "contact_hyperfine_field_T": null}}}, "structure": {"cell": {"a": 7.101, "b": 7.739, "c": 8.09, "alpha": 67.81, "beta": 80.63, "gamma": 65.7}, "sites": [["Ir", "2i", 0.2466, 0.0252, 0.4559], ["V", "2i", 0.0558, 0.6701, 0.8333], ["V", "2i", 0.3706, 0.3221, 0.1723], ["Se", "2i", 0.0492, 0.595, 0.1722], ["Se", "2i", 0.1161, 0.7518, 0.5108], ["Se", "2i", 0.2428, 0.9065, 0.7936], ["Se", "2i", 0.2786, 0.0711, 0.137], ["Se", "2i", 0.3979, 0.2435, 0.4937], ["Se", "2i", 0.447, 0.4296, 0.8548]], "relaxed_in": "r²SCAN+rVV10", "starting_structure": "a calculated one from the Alexandria database"}, "ground_state": {"method": "r²SCAN+rVV10", "program": "dft", "energy_above_hull_meV_per_atom": 40, "magnetic_order": "ferromagnetic"}, "notes_on_the_results": {"notes": ["The parameters are for atoms at rest. Velocities are for the γ ray of 73 keV. The splitting has the sign of eQVzz, for the ground level's tabulated quadrupole moment Q of +751 mb (Stone, IAEA, INDC(NDS)-0833, 2021).", "At Ir the calculation gives a contact hyperfine field of +10.8 T, counted as positive along the crystal's net spin moment.", "By Löwdin's projections in the DFT code, Ir's d orbitals hold 7.85 electrons, and dxy + dx²−y² − (dxz + dyz)/2 − dz² is +0.06, with z along the axis of Vzz. These counts move charge from anions to cations, so they compare only between sites with like neighbours, and to about 0.03 electron. A positive imbalance makes Vzz more positive, but uneven p orbitals, which aren't counted, often outweigh it.", "The isomer shift is against Ir metal, from the density at the nucleus by a straight line that is fitted to the measured shifts of 7 sites. So few sites make the known error itself unsure, and five of them are complex ions, which we calculated in salts of our own choice.", "The remaining notes are on the crystal's structure and ground state.", "The crystal's relaxation began in space group C2/m with 9 atoms in the primitive cell, and didn't keep that symmetry."]}, "run_times": {"this_property": ["r²SCAN+rVV10 single point with electric field gradients (36 atoms, 150 k-points, spin-polarised): 9.4 min on 60 vCPUs (Intel Xeon).", "r²SCAN+rVV10 single point with electric field gradients on a coarser k-mesh as a check (36 atoms, 80 k-points, spin-polarised): 3.9 min on 16 vCPUs (Intel Xeon).", "r²SCAN+rVV10 single point (36 atoms, 140 k-points, spin-polarised): 19 min on 16 vCPUs (AMD EPYC).", "Together these used 16 vCPU-hours."]}}